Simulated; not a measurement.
{"formula": "NH3BH3", "space_group": "Cmc2_1", "property": "band gap", "method": {"name": "HSE06, without phonons or spin–orbit coupling, but for the values that name the coupling", "program": "dft", "known_error": "In our tests on crystals of molecules or rare-gas atoms, HSE06's gap was 2 to 4.6 eV narrower than our G₀W₀'s and 3.8 narrower than one measured band gap, though 0.3 above one edge of absorption."}, "notes": ["HSE06's band edges were sought on its k-mesh, at points where the ground state's bands lie at or near their edges, and where its own levels pointed to a narrower gap. So a place that symmetry doesn't fix is usually taken from those bands, and is only rough.", "Coordinates of k are in the reciprocal axes of the conventional cell."], "values": {"band_gap_eV": 7.43, "gap_type": "indirect", "valence_top_at": "Γ", "conduction_bottom_at": "near k = (0, 0.39, 0)", "least_direct_gap_eV": 7.68, "least_direct_gap_at": "near k = (0, 0.3, 0)", "band_gap_with_spin_orbit_eV": 7.43}, "structure": {"cell": {"a": 5.98, "b": 6.585, "c": 6.027}, "sites": [["N", "4a", 0, 0.2166, 0], ["H", "4a", 0, 0.2391, 0.3801], ["H", "4a", 0, 0.3065, 0.8618], ["H", "8b", 0.1378, 0.1259, 0.9887], ["H", "8b", 0.1671, 0.4569, 0.2154], ["B", "4a", 0, 0.3506, 0.2189]], "relaxed_in": "r²SCAN+rVV10", "starting_structure": "a calculated one from the Materials Project"}, "ground_state": {"method": "r²SCAN+rVV10", "program": "dft", "energy_above_hull_meV_per_atom": 47, "band_gap_eV": 6.45, "magnetic_order": "none"}, "notes_on_the_results": {"notes": ["Spin–orbit coupling doesn't change the gap in r²SCAN on this structure, and so is taken not to change HSE06's.", "The remaining notes are on the crystal's structure and ground state.", "The crystal's relaxation began in space group P2_1 with 16 atoms in the primitive cell, and ended within 0.03 Å of the higher symmetry of space group Cmc2_1."]}, "run_times": {"this_property": ["HSE06 single point with band energies (16 atoms, 48 k-points, bands at 8 k-points): 8 s on 16 vCPUs (Intel Xeon).", "r²SCAN single point, 2 runs (16 atoms): 4 s (72 k-points) and 8 s (294 k-points) on 4 vCPUs (AMD EPYC 9R45).", "r²SCAN single point with band energies, 3 runs (16 atoms, 72 k-points): from 4 s (bands at 34 k-points) to 36 s (bands at 175 k-points) on 4 vCPUs, summing to 45 s.", "r²SCAN+SOC single point with band energies (16 atoms, 72 k-points, with a search for the band edges over many further k-points): 16 s on 16 vCPUs (Intel Xeon).", "Together these used 10 vCPU-minutes.", "Of these, the runs added for a study of the band edges with spin–orbit coupling (methods run: r²SCAN, r²SCAN+SOC) used 8.1 vCPU-minutes.", "A calculation may also rest on runs that weren't added for it."]}}